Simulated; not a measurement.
{"formula": "NiPd2Sn8", "space_group": "P-1", "property": "Mössbauer parameters", "of": {"nucleus": "119Sn"}, "method": {"name": "r²SCAN", "program": "dft", "known_error": "In our tests its isomer shifts missed 27 measured ones by 0.12 mm/s on average, and its splittings were typically a quarter off, and too large for tin(II)."}, "notes": ["The parameters are for atoms at rest. Velocities are for the γ ray of 23.87 keV. The splitting has the sign of eQVzz, for the excited level's tabulated quadrupole moment Q of −132 mb (Stone, IAEA, INDC(NDS)-0833, 2021). A site's number counts its element's sites in the structure's order.", "The isomer shift is against CaSnO₃ or SnO₂, from the density at the nucleus by a straight line that is fitted to the measured shifts of 27 sites. How well it ranks similar crystals hasn't been tested.", "Spin–orbit coupling is left out, which can move the gradients at and beside Sn. In our tests it moved some heavy elements' by next to nothing, and Bi's in Bi₂Se₃ by over half.", "Where the asymmetry is near 1, the signs and Vzz's axis say little.", "The remaining notes are on the crystal's structure and ground state.", "r²SCAN puts grey tin, the reference for Sn, about 0.1 eV per atom too far below white tin, the metal (against the real difference in Mehl et al., arXiv:2010.07168). So a metal's formation energy can be about 0.1 eV too high for each Sn atom, as our fit to measured intermetallics also finds, with a wide scatter. That changes its energy above the hull only where elemental Sn is a competing phase."], "structure": {"cell": {"a": 5.234, "b": 6.6, "c": 8.255, "alpha": 72.54, "beta": 89.55, "gamma": 74.45}, "sites": [["Ni", "1a", 0, 0, 0], ["Pd", "2i", 0.1819, 0.4144, 0.3928], ["Sn", "2i", 0.1783, 0.128, 0.2218], ["Sn", "2i", 0.236, 0.1956, 0.7548], ["Sn", "2i", 0.2795, 0.7212, 0.5429], ["Sn", "2i", 0.362, 0.6331, 0.1027]], "relaxed_in": "r²SCAN", "starting_structure": "a calculated one from the Alexandria database"}, "values": {"sites": {"Sn1": {"isomer_shift_mm_per_s": 2.4, "quadrupole_splitting_mm_per_s": 1.73, "Vzz_1e21_V_per_m2": -20.7, "asymmetry": 0.25, "Vzz_axis": "towards a neighbouring Ni"}, "Sn2": {"isomer_shift_mm_per_s": 2.42, "quadrupole_splitting_mm_per_s": 1.08, "Vzz_1e21_V_per_m2": -12.2, "asymmetry": 0.67, "Vzz_axis": "at 14° to its shortest bond (to Ni)"}, "Sn3": {"isomer_shift_mm_per_s": 2.46, "quadrupole_splitting_mm_per_s": 0.82, "Vzz_1e21_V_per_m2": -9.89, "asymmetry": 0.11, "Vzz_axis": "along a"}, "Sn4": {"isomer_shift_mm_per_s": 2.28, "quadrupole_splitting_mm_per_s": 0.83, "Vzz_1e21_V_per_m2": -8.74, "asymmetry": 0.96, "Vzz_axis": "at 19° to its shortest bond (to Ni)"}}, "mean_isomer_shift_mm_per_s": 2.39}, "ground_state": {"method": "r²SCAN", "program": "dft", "energy_above_hull_meV_per_atom": 115, "magnetic_order": "none"}, "notes_on_the_results": {"notes": ["By Löwdin's projections, Sn1's valence shell holds 1.58 s and 2.50 p electrons, of which the p orbital along the axis of Vzz holds 0.96 electrons, and the two across it 0.77 each on average; Sn2's valence shell holds 1.59 s and 2.45 p electrons, of which the p orbital along the axis of Vzz holds 0.90 electrons, and the two across it 0.78 each on average; Sn3's valence shell holds 1.58 s and 2.39 p electrons, of which the p orbital along the axis of Vzz holds 0.88 electrons, and the two across it 0.76 each on average. These counts move charge from anions to cations, so they compare only between sites with like neighbours, and to about 0.03 electron. In our tests an imbalance of under 0.2 electron followed the gradient poorly. In a few test crystals an s electron was worth about +3.6 mm/s of shift, and a p electron −0.4."]}, "run_times": {"this_property": ["r²SCAN single point with electric field gradients, 2 runs (11 atoms): 14 s (350 k-points) and 48 s (756 k-points) on 16 vCPUs.", "r²SCAN single point (11 atoms, 350 k-points): 19 s on 16 vCPUs (AMD EPYC).", "Together these used 22 vCPU-minutes."]}}